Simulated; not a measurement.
{"formula": "YAu2Zn2Ga", "space_group": "P-3m1", "property": "plasma frequency and Fermi velocity", "method": {"name": "r²SCAN", "program": "The DFT code and BoltzTraP2 26.3.1", "known_error": "In our tests on 28 metals, its plasma frequencies missed the measured ones by 13% in the median and were mostly too high, most of all in the magnets Fe and FeSn, at 1.7 and 2.6 times the measured."}, "notes": ["BoltzTraP2 interpolated the bands from 231 irreducible k-points. The sums over the Fermi surface are at 300 K, without spin–orbit coupling. The plasma frequency is Drude's, unscreened. All electrons are taken to have one mean free path λ, which isn't calculated. Correlations that make electrons heavier are left out."], "values": {"plasma_frequency_eV": 5.75, "rms_fermi_velocity_1e5_m_per_s": 8.18, "resistivity_times_mean_free_path_1e-16_ohm_m2": 13.0, "lowest_plasma_frequency_eV": 5.5, "highest_plasma_frequency_eV": 5.87, "resistivity_times_mean_free_path_along_best_axis_1e-16_ohm_m2": 12.7, "resistivity_times_mean_free_path_along_worst_axis_1e-16_ohm_m2": 13.7}, "structure": {"cell": {"a": 4.488, "c": 6.301}, "sites": [["Y", "1a", 0, 0, 0], ["Au", "2d", "1/3", "2/3", 0.2651], ["Zn", "2d", "1/3", "2/3", 0.715], ["Ga", "1b", 0, 0, 0.5]], "relaxed_in": "r²SCAN", "starting_structure": "a calculated one from the Alexandria database"}, "ground_state": {"method": "r²SCAN", "program": "dft", "energy_above_hull_meV_per_atom": 82, "magnetic_order": "none"}, "notes_on_the_results": {"notes": ["The plasma frequency is 5.87 eV in the ab plane and 5.50 along c, with a root mean square of 5.75. On their own k-mesh, these sums have 0.35 states per eV and atom at the Fermi level.", "The resistivity times λ is 12.7 × 10⁻¹⁶ Ω m² in the ab plane and 13.7 along c, with a harmonic mean of 13.0."]}, "run_times": {"this_property": ["r²SCAN single point with band energies, 2 runs (6 atoms, 525 k-points): 20 s (bands at 98 k-points) and 28 s (bands at 231 k-points) on 4 vCPUs (Intel Xeon).", "r²SCAN single point with band energies (6 atoms, 525 k-points, bands at 320 k-points): 6 s on 16 vCPUs (AMD EPYC).", "BoltzTraP2, band interpolation and Boltzmann transport, 2 runs (6 atoms, 5 bands): 9 s (231 irreducible k-points) and 10 s (98 irreducible k-points) on 4 vCPUs (Intel Xeon).", "Together these used 6.1 vCPU-minutes."]}}